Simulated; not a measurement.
{"formula": "BaZnOTe", "space_group": "P6_3mc", "property": "phonon spectrum", "method": {"name": "harmonic phonons by finite displacements in r²SCAN+rVV10", "program": "The DFT code for the forces and phonopy 4.13 for the interpolation, with our own scripts for the force constants and sums", "known_error": "In our tests of r²SCAN on insulators without moments, the highest optical frequency at Γ, without any longitudinal shift, was typically 1.3% from the measured one (91 crystals) and the entropy at 298 K 1.2% (62), with nine in ten within about 6 and 4%, but one soft polar mode was 30% too low."}, "notes": ["The force constants are from frozen waves at 4 distinct wavevectors, on a superlattice that is at least 8 Å across.", "The LO–TO splitting is from Born charges and ε∞ found by perturbation theory with r²SCAN.", "On a superlattice under 10 Å across the displacements may be off by 5% or more, since it has few of the long waves on which they rest.", "The sums over the modes are given whether or not the crystal survives to each temperature, and leave out anharmonicity and thermal expansion.", "An instability between the calculated wavevectors could be missed, as could a weak one to a uniform strain.", "The Debye temperature is that of a Debye spectrum with the same mean frequency, and can lie far from the usual one, which rests on the sound waves.", "The dispersion's lines are in the reciprocal axes of the conventional cell, and run from Γ up to the wave that doubles the primitive cell. A point with * is interpolated, which is least sure for the lowest branches, and can make a real mode imaginary. At ζ = 0 the longitudinal modes have their shift for that direction. On a superlattice under 10 Å across, a low mode with * can be off by half or more, as one was in our test of HfVGe.", "The values leave out spin–orbit coupling.", "The remaining notes are on the crystal's structure and ground state.", "The gap of an oxide of Zn, Cd, In or tetravalent Sn in r²SCAN+rVV10 is often half the real one.", "With spin–orbit coupling a gap in r²SCAN+rVV10 is usually too narrow, so it needn't be nearer the real one than the gap without."], "structure": {"cell": {"a": 4.306, "c": 12.624}, "sites": [["Ba", "2b", "1/3", "2/3", 0], ["Zn", "2b", "1/3", "2/3", 0.3008], ["O", "2b", "1/3", "2/3", 0.4503], ["Te", "2a", 0, 0, 0.2207]], "relaxed_in": "r²SCAN+rVV10", "starting_structure": "a calculated one from the Open Quantum Materials Database"}, "values": {"has_imaginary_modes": false, "highest_frequency_cm-1": 579, "optical_frequencies_at_gamma_cm-1": [38, 38, 58, 58, 69, 69, 76, 94, 96, 152, 152, 152, 152, 172, 174, 281, 281, 284, 284, 525, 579], "frequencies_at_zone_boundary_cm-1": {"A": [24, 24, 24, 24, 44, 44, 65, 65, 65, 65, 114, 114, 152, 152, 152, 152, 174, 174, 282, 282, 282, 282, 579, 579], "M": [42, 45, 52, 63, 82, 83, 88, 90, 90, 99, 133, 137, 150, 150, 163, 163, 180, 182, 265, 266, 340, 356, 505, 511], "L": [47, 47, 53, 53, 86, 86, 88, 88, 93, 93, 135, 135, 150, 150, 164, 164, 181, 181, 266, 266, 348, 348, 508, 508]}, "dispersion_cm-1": {"(ζ, 0, 0)": {"ζ = 0": [0, 0, 0, 38, 38, 58, 58, 69, 72, 76, 94, 96, 152, 152, 152, 169, 172, 174, 281, 284, 284, 345, 525, 579], "ζ = 1/8*": [14, 24, 39, 41, 52, 60, 64, 73, 82, 84, 91, 94, 150, 151, 152, 166, 175, 176, 278, 282, 307, 347, 523, 560], "ζ = 1/4*": [28, 41, 44, 55, 63, 73, 73, 80, 92, 97, 105, 108, 150, 151, 152, 161, 178, 180, 272, 276, 332, 352, 516, 530], "ζ = 3/8*": [39, 43, 49, 66, 75, 77, 80, 87, 95, 101, 124, 129, 150, 150, 160, 164, 177, 182, 267, 269, 339, 355, 510, 514], "ζ = 1/2": [42, 45, 52, 63, 82, 83, 88, 90, 90, 99, 133, 137, 150, 150, 163, 163, 180, 182, 265, 266, 340, 356, 505, 511]}, "(ζ, ζ, 0)": {"ζ = 0": [0, 0, 0, 38, 38, 58, 58, 69, 72, 76, 94, 96, 152, 152, 152, 169, 172, 174, 281, 284, 284, 345, 525, 579], "ζ = 1/6*": [43, 43, 49, 63, 64, 67, 86, 88, 91, 99, 107, 112, 151, 153, 154, 160, 178, 179, 276, 276, 333, 349, 514, 522], "ζ = 1/4*": [47, 52, 64, 66, 78, 87, 90, 98, 101, 105, 125, 126, 152, 154, 159, 160, 176, 179, 284, 285, 328, 339, 507, 508], "ζ = 1/3*": [53, 53, 64, 72, 82, 82, 102, 102, 112, 122, 122, 122, 151, 154, 160, 160, 177, 177, 304, 309, 309, 317, 504, 504], "ζ = 1/2": [42, 45, 52, 63, 82, 83, 88, 90, 90, 99, 133, 137, 150, 150, 163, 163, 180, 182, 265, 266, 340, 356, 505, 511]}, "(0, 0, ζ)": {"ζ = 0": [0, 0, 0, 38, 38, 58, 58, 69, 69, 76, 94, 124, 152, 152, 152, 152, 174, 175, 281, 281, 284, 284, 579, 579], "ζ = 1/8*": [6, 6, 11, 37, 37, 59, 59, 69, 69, 72, 97, 123, 152, 152, 152, 152, 174, 175, 281, 281, 283, 283, 579, 579], "ζ = 1/4*": [13, 13, 23, 34, 34, 61, 61, 64, 68, 68, 103, 121, 152, 152, 152, 152, 174, 175, 282, 282, 283, 283, 579, 579], "ζ = 3/8*": [19, 19, 29, 29, 34, 55, 63, 63, 67, 67, 109, 118, 152, 152, 152, 152, 174, 174, 282, 282, 283, 283, 579, 579], "ζ = 1/2": [24, 24, 24, 24, 44, 44, 65, 65, 65, 65, 114, 114, 152, 152, 152, 152, 174, 174, 282, 282, 282, 282, 579, 579]}}, "density_of_states": {"bin_width_cm-1": 40, "percent_of_modes": [3, 21, 21, 17, 13, 0, 6, 3, 8, 0, 0, 0, 6, 2, 0]}, "mean_frequency_cm-1": 174, "mean_frequency_by_element_cm-1": {"Ba": 94, "Zn": 152, "O": 350, "Te": 101}, "debye_temperature_of_the_mean_frequency_K": 334, "widest_gap_cm-1": 148, "branch_groups": [{"branches": 12, "range_cm-1": [0, 137], "kinetic_energy_percent": {"Ba": 45, "Te": 37, "Zn": 15}}, {"branches": 6, "range_cm-1": [149, 182], "kinetic_energy_percent": {"Zn": 64, "Te": 25}}, {"branches": 4, "range_cm-1": [265, 356], "kinetic_energy_percent": {"O": 95}}, {"branches": 2, "range_cm-1": [504, 579], "kinetic_energy_percent": {"O": 85, "Zn": 14}}], "zero_point_energy_meV_per_atom": 32.4, "vibrational_free_energy_meV_per_atom": {"50 K": 31, "100 K": 26, "200 K": 3, "298 K": -30, "600 K": -175, "1000 K": -426}, "vibrational_entropy_J_per_K_mol_atoms": {"50 K": 6.0, "100 K": 15.0, "200 K": 28.2, "298 K": 37.0, "600 K": 53.7, "1000 K": 66.2}, "isochoric_heat_capacity_J_per_K_mol_atoms": {"50 K": 9.6, "100 K": 16.2, "200 K": 21.2, "298 K": 23.0, "600 K": 24.4, "1000 K": 24.7}, "isochoric_specific_heat_at_298_K_J_per_g_K": 0.265, "mean_on_site_force_constant_N_per_m": {"Ba": 91, "Zn": 124, "O": 130, "Te": 92}, "rms_displacement_along_one_axis_at_298_K_Å": {"Ba": 0.115, "Zn": 0.121, "O": 0.117, "Te": 0.111}, "rms_displacement_along_one_axis_at_0_K_Å": {"Ba": 0.041, "Zn": 0.049, "O": 0.062, "Te": 0.041}, "rms_displacement_by_axis_at_298_K_Å": {"Ba": {"c": 0.127, "perpendicular to c": 0.108}, "Zn": {"c": 0.105, "perpendicular to c": 0.128}, "O": {"c": 0.106, "perpendicular to c": 0.122}, "Te": {"c": 0.114, "perpendicular to c": 0.109}}}, "ground_state": {"method": "r²SCAN+rVV10", "program": "dft", "energy_above_hull_meV_per_atom": 48, "magnetic_order": "none"}, "notes_on_the_results": {"notes": ["The optical frequencies at Γ are without the shift of the longitudinal modes, which takes none above the highest.", "The zone's boundary is listed only where a wave doubles the cell. The softest mode there has 40% of its kinetic energy on Ba, 36% on Te and 20% on Zn, and moves the atoms mostly perpendicular to c.", "The remaining notes are on the crystal's structure and ground state.", "The crystal's relaxation began in space group Cmc2_1 with 8 atoms in the primitive cell, and ended within 0.03 Å of the higher symmetry of space group P6_3mc.", "Another structure of this formula, one from Alexandria in space group P6_3mc too but with its atoms arranged differently, lies 14 meV per atom below the crystal."]}, "run_times": {"this_property": ["r²SCAN+rVV10 single point (8 atoms, 256 k-points): 17 s on 4 vCPUs (Intel Xeon).", "r²SCAN+rVV10 single point, 28 runs: from 8 s (8 atoms, 256 k-points) to 56 s (16 atoms, 128 k-points) on 16 vCPUs, summing to 12 min.", "r²SCAN DFPT permittivity and Born charges with their ground state (8 atoms, 96 k-points, 400-point k-mesh for the density and further k-points of its own for the field's response): 63 s on 16 vCPUs (Intel Xeon).", "phonopy, phonon spectrum and thermal properties from given force constants (8 atoms): 2 s on 4 vCPUs (Intel Xeon).", "phonopy, phonon density of states from given force constants (8 atoms): 2 s on 4 vCPUs (Intel Xeon).", "phonopy, phonon dispersion from given force constants (8 atoms): 1 s on 4 vCPUs (Intel Xeon).", "Together these used 3.4 vCPU-hours."]}}